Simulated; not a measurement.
{"formula": "Sr8Mg2Ga", "space_group": "C2/m", "property": "relaxed structure and formation energy", "method": {"name": "r²SCAN", "program": "dft", "known_error": "On alloys and other crystals with few anions or none in our tests, it missed measured formation enthalpies by 0.05 eV per atom and volumes by 1.5% on average. Its competing phases and elements may have used any of our builds. Put on one zero, their energies agreed within 0.13 meV per atom in nine of ten, but about one magnetic run in fifty ended in another state."}, "notes": ["A learned potential took the relaxation's first steps, and DFT finished it. No distortion of lower symmetry was looked for, except any that an order of spins or orbitals brings, so the crystal may be unstable against one.", "The hull is built from a list of measured and predicted phases of these elements, in the same method. Most of those were relaxed by a learned potential and then loosely by DFT, which in a few left the potential's cell as it was.", "The states at the Fermi level are averaged over about 0.1 eV.", "A label such as Sr1 counts that element's sites, in the structure's order.", "The formation energy is relative to fcc Sr (ferromagnetic in r²SCAN, unlike the real metal; the moments lower that metal by about 8 meV per Sr atom), hcp Mg and α-Ga.", "Our list of phases has no other structure of this formula, so none was compared."], "caution": "Some of these results are doubtful; see the notes after them.", "structure": {"cell": {"a": 21.188, "b": 5.987, "c": 7.976, "beta": 108.23}, "sites": [["Sr", "4i", 0.0917, 0, 0.4273], ["Sr", "4i", 0.1519, 0, 0.9637], ["Sr", "4i", 0.291, 0, 0.6972], ["Sr", "4i", 0.4774, 0, 0.2066], ["Mg", "4i", 0.319, 0, 0.2819], ["Ga", "2a", 0, 0, 0]], "relaxed_in": "r²SCAN", "before_relaxation": {"source": "a calculated one from the Alexandria database", "space_group": "C2/m", "cell": {"a": 20.731, "b": 5.956, "c": 8.14, "beta": 109.16}, "sites": [["Sr", "4i", 0.0921, 0, 0.4296], ["Sr", "4i", 0.1564, 0, 0.959], ["Sr", "4i", 0.2958, 0, 0.7003], ["Sr", "4i", 0.477, 0, 0.2076], ["Mg", "4i", 0.3207, 0, 0.293], ["Ga", "2a", 0, 0, 0]]}}, "values": {"formation_energy_eV_per_atom": -0.077, "energy_above_hull_meV_per_atom": 47, "cohesive_energy_eV_per_atom": 1.95, "band_gap_eV": 0.0, "states_at_fermi_level_per_eV_per_atom": 0.68, "unenhanced_sommerfeld_coefficient_mJ_per_K2_per_mol_of_atoms": 1.61, "density_g_per_cm3": 2.83, "volume_Å3_per_atom": 43.68, "magnetic_order": "ferromagnetic", "kind_of_order_is_decided_in_this_method": true, "net_moment_μB_per_formula_unit": 0.87, "dimensions_of_bonding": 3, "is_polar": false, "nearest_neighbours_Å": {"Sr–Ga": 3.32, "Sr–Mg": 3.54}, "neighbours": {"Sr1": "1 Ga at 3.35 Å, 2 Mg at 3.90 Å and 8 Sr at 3.91 to 4.39 Å", "Sr2": "1 Ga at 3.32 Å, 3 Mg (1 at 3.65 and 2 at 3.73 Å) and 7 Sr at 3.96 to 4.27 Å", "Sr3": "3 Mg (1 at 3.54 and 2 at 3.83 Å) and 8 Sr at 3.96 to 4.30 Å", "Sr4": "2 Ga at 3.52 Å, 1 Mg at 3.59 Å and 6 Sr at 3.71 to 4.47 Å", "Mg": "9 Sr at 3.54 to 3.90 Å", "Ga": "8 Sr (2 at 3.32, 2 at 3.35 and 4 at 3.52 Å) [cube]"}, "lowest_mixture_of_other_formulas": [{"formula": "Sr", "share_of_atoms": 0.532}, {"formula": "SrMg2", "space_group": "P6_3/mmc", "share_of_atoms": 0.273, "formation_energy_eV_per_atom": -0.111, "structure_is_from": "the Materials Project"}, {"formula": "Sr8Ga7", "space_group": "P2_13", "share_of_atoms": 0.195, "formation_energy_eV_per_atom": -0.481, "structure_is_from": "the Materials Project"}], "energy_above_that_mixture_meV_per_atom": 47}, "notes_on_the_results": {"notes": ["DFT often gives a metal weak moments that the real one lacks, so this one's may not be real."]}, "run_times": {"relaxation_and_ground_state": ["The learned potential PET-MAD, first guess at the structure, which DFT may not use (11 atoms): 12 s on 4 vCPUs (AMD EPYC).", "r²SCAN single point, 2 runs (11 atoms): 11 s (72 k-points, light settings) and 46 s (24 k-points, spin-polarised) on 4 vCPUs (AMD EPYC).", "r²SCAN single point, 15 runs (spin-polarised, light settings): from 19 s (11 atoms, 72 k-points) to 2.8 min (22 atoms, 36 k-points) on 16 vCPUs (AMD EPYC), summing to 12 min.", "r²SCAN relaxation, 5 runs (spin-polarised): from 63 s (11 atoms, 200 k-points, 3 steps) to 2.2 min (22 atoms, 54 k-points, 7 steps) on 16 vCPUs (AMD EPYC), summing to 7.1 min.", "r²SCAN single point with band energies (11 atoms, 240 k-points, bands at 156 k-points, spin-polarised): 99 s on 16 vCPUs (AMD EPYC).", "Together these used 5.7 vCPU-hours."]}}